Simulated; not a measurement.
{"formula": "BaSr3Pd", "space_group": "I4mm", "property": "relaxed structure and formation energy", "method": {"name": "r²SCAN+rVV10", "program": "dft", "known_error": "On layered crystals in our tests, it missed measured formation enthalpies by 0.08 eV per atom and volumes by 1.9% on average. Its competing phases and elements may have used one too. Put on one zero, their energies agreed within 0.13 meV per atom in nine of ten, but about one magnetic run in fifty ended in another state."}, "notes": ["A learned potential took the relaxation's first steps, and DFT finished it. No distortion of lower symmetry was looked for, except any that an order of spins or orbitals brings, so the crystal may be unstable against one.", "The hull is built from a list of measured and predicted phases of these elements, in the same method. Most of those were relaxed by a learned potential and then loosely by DFT, which in a few left the potential's cell as it was.", "In our tests the cohesive energies of 22 transition metals missed by 0.4 eV per atom on average, and a compound carries its elements' errors in proportion.", "The states at the Fermi level are averaged over about 0.1 eV.", "A label such as Sr1 counts that element's sites, in the structure's order.", "Our list of phases has no other structure of this formula, so none was compared."], "caution": "Some of these results are doubtful; see the notes after them.", "values": {"formation_energy_eV_per_atom": -0.269, "energy_above_hull_meV_per_atom": 5, "cohesive_energy_eV_per_atom": 2.77, "band_gap_eV": 0.0, "states_at_fermi_level_per_eV_per_atom": 0.67, "unenhanced_sommerfeld_coefficient_mJ_per_K2_per_mol_of_atoms": 1.57, "density_g_per_cm3": 3.59, "volume_Å3_per_atom": 46.83, "magnetic_order": "none", "dimensions_of_bonding": 2, "is_polar": true, "nearest_neighbours_Å": {"Sr–Pd": 2.99, "Ba–Pd": 3.06}, "neighbours": {"Ba": "1 Pd at 3.06 Å", "Sr1": "1 Pd at 2.99 Å", "Sr2": "2 Pd at 3.06 Å (179° apart)", "Pd": "5 Sr (1 at 2.99 and 4 at 3.06 Å) and 1 Ba at 3.06 Å"}, "lowest_mixture_of_other_formulas": [{"formula": "Sr6Pd", "space_group": "Pnma", "share_of_atoms": 0.509, "formation_energy_eV_per_atom": -0.204, "structure_is_from": "Alexandria"}, {"formula": "Ba2SrPd", "space_group": "Immm", "share_of_atoms": 0.4, "formation_energy_eV_per_atom": -0.337, "structure_is_from": "Alexandria"}, {"formula": "Sr7Pd3", "space_group": "Pnma", "share_of_atoms": 0.091, "formation_energy_eV_per_atom": -0.401, "structure_is_by_analogy": true}], "energy_above_that_mixture_meV_per_atom": 5}, "structure": {"cell": {"a": 6.112, "c": 12.534}, "sites": [["Ba", "2a", 0, 0, 0], ["Sr", "2a", 0, 0, 0.4825], ["Sr", "4b", 0, 0.5, 0.2413], ["Pd", "2a", 0, 0, 0.2442]], "relaxed_in": "r²SCAN+rVV10", "before_relaxation": {"source": "a calculated one from the Open Quantum Materials Database", "space_group": "I4mm", "cell": {"a": 6.124, "c": 12.507}, "sites": [["Ba", "2a", 0, 0, 0], ["Sr", "2a", 0, 0, 0.4872], ["Sr", "4b", 0, 0.5, 0.2439], ["Pd", "2a", 0, 0, 0.2479]]}}, "notes_on_the_results": {"notes": ["The strongest bonds, judged by their lengths, form layers, and the shortest contact between those is Ba–Sr at 4.33 Å.", "The formation energy is relative to bcc Ba, fcc Sr (ferromagnetic in r²SCAN+rVV10, unlike the real metal; the moments lower that metal by about 8 meV per Sr atom) and fcc Pd (ferromagnetic in r²SCAN+rVV10, unlike the real metal; the moments lower that metal by about 10 meV per Pd atom).", "The relaxed crystal is itself among the listed phases, one from OQMD.", "No moments survive from a start with parallel spins.", "The Ba–Sr contact of 4.33 Å isn't counted as a bond, but is at most 5% longer than the mean of the bonds in the metals Ba and Sr, so the crystal's bonding may well be three-dimensional after all."]}, "run_times": {"relaxation_and_ground_state": ["The learned potential PET-MAD, first guess at the structure, which DFT may not use (5 atoms): 18 s on 4 vCPUs (AMD EPYC).", "r²SCAN+rVV10 single point, 3 runs (5 atoms): from 9 s (147 k-points, light settings) to 16 s (147 k-points, spin-polarised, light settings) on 4 vCPUs (AMD EPYC), summing to 37 s.", "r²SCAN+rVV10 relaxation (5 atoms, 200 k-points, 6 steps): 24 s on 4 vCPUs (AMD EPYC).", "r²SCAN+rVV10 relaxation (5 atoms, 392 k-points, 4 steps): 16 s on 16 vCPUs (AMD EPYC).", "r²SCAN+rVV10 single point with band energies (5 atoms, 200 k-points, bands at 99 k-points): 25 s on 4 vCPUs (AMD EPYC).", "Together these used 11 vCPU-minutes."]}}